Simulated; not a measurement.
{"formula": "Ti4Co5Zn", "space_group": "P4/mmm", "property": "magnetic ground state among collinear orders", "method": {"name": "r²SCAN", "program": "dft", "known_error": "On metals of V to Ni other than oxides and halides in our tests, it told rightly whether a magnet has a net moment or is an antiferromagnet in 82 of 96, made strong magnets' net moments 14% too large on average, and gave moments to 13 of 22 that have no magnetic order. Its competing phases and elements may have used any of our builds. Put on one zero, their energies agreed within 0.13 meV per atom in nine of ten, but about one magnetic run in fifty ended in another state."}, "notes": ["The moments are spins alone, and a site's is that within a sphere whose radius is about 0.4 of its atom's shortest bond.", "A label such as Ti1 counts that element's sites, in the structure's order.", "r²SCAN puts the magnetic metals Cr, Fe and Co too low in energy beside many of their compounds, so one that has been made can seem unstable, most of all where that element is among its competing phases.", "Plain r²SCAN's moments in the antiferromagnetic metals that we tested were about right where the measured ones are large, but 1 to 2 μB too high where those are about 2 μB or less. Plain r²SCAN also gives moments, small or large, to many metals that have no magnetic order."], "caution": "Some of these results are doubtful; see the notes after them.", "structure": {"cell": {"a": 2.984, "c": 14.561}, "sites": [["Ti", "2g", 0, 0, 0.103], ["Ti", "2g", 0, 0, 0.3091], ["Co", "1c", 0.5, 0.5, 0], ["Co", "2h", 0.5, 0.5, 0.2052], ["Co", "2h", 0.5, 0.5, 0.4026], ["Zn", "1b", 0, 0, 0.5]], "relaxed_in": "r²SCAN", "starting_structure": "a calculated one from the Alexandria database"}, "values": {"magnetic_order": "antiferromagnetic", "kind_of_order_is_decided_in_this_method": true, "net_moment_μB_per_formula_unit": 0.0, "site_moments_μB": {"Ti1": [0.31, -0.31], "Ti2": [0.3, -0.3], "Co1": [1.44, -1.44], "Co2": [1.37, -1.37], "Co3": [1.16, -1.16]}, "list_of_orders": [{"order": "the ground state's order (spins opposed in all of the Co3–Co3 pairs at 2.84 Å, none of the Co2–Co3 pairs at 2.88 Å, none of the Co1–Co1 pairs at 2.98 Å and none of the Co1–Co2 pairs at 2.98 Å)", "energy_meV_per_magnetic_atom": -15.2}, {"order": "spins opposed in all of the Co3–Co3 pairs at 2.84 Å, all of the Co2–Co3 pairs at 2.88 Å, none of the Co1–Co1 pairs at 2.98 Å and none of the Co1–Co2 pairs at 2.98 Å", "energy_meV_per_magnetic_atom": -13.4}, {"order": "parallel spins", "energy_meV_per_magnetic_atom": 0}]}, "ground_state": {"method": "r²SCAN", "program": "dft", "energy_above_hull_meV_per_atom": 20}, "notes_on_the_results": {"notes": ["By their coarse meshes of k-points, the list's energies can be several meV off.", "Spins are opposed in all of the Co3–Co3 pairs at 2.84 Å and in none of the Co2–Co3 pairs at 2.87 Å.", "This is the lowest state found from 26 collinear starts. The list's distances and energies, per Co, are from rougher runs with fewer k-points, on the structure relaxed from parallel spins. With the two compared states relaxed and with the full k-points, this state lies 16.0 meV per Co below parallel spins. The list leaves out further states, from +11.2 up."]}}